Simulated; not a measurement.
{"formula": "SrGeO4H2", "space_group": "I-42d", "property": "band gap under pressure", "method": {"name": "r²SCAN, from cells of slightly less and more volume with the shape and atoms relaxed, at 0 K", "program": "dft", "known_error": "In our tests of r²SCAN on nine mostly stiff crystals without moments, the gap's dE/d ln V was on average 1.0 eV from the measured one and its dE/dP 7 meV per GPa, though a soft crystal's error per GPa can be many times that."}, "notes": ["The remaining notes are on the crystal's structure and ground state.", "A real form can lie above another if it is made at high pressure or temperature. DFT can also misrank two forms, as r²SCAN puts rutile above anatase, and hcp Co above bcc.", "The gap in r²SCAN is typically 20 to 30% too narrow, by our tests."], "caution": "Some of these results are doubtful; see the notes after them.", "structure": {"cell": {"a": 7.329, "c": 6.723}, "sites": [["Sr", "4a", 0, 0, 0], ["Ge", "4b", 0, 0, 0.5], ["O", "16e", 0.0871, 0.172, 0.3438], ["H", "8d", 0.6747, 0.25, 0.125]], "relaxed_in": "r²SCAN", "starting_structure": "a calculated one from the Materials Project"}, "values": {"gap_slope_with_pressure_meV_per_GPa": 49.1, "gap_slope_with_log_volume_eV": -4.23, "least_direct_gap_slope_with_log_volume_eV": -4.23, "hydrostatic_bulk_modulus_GPa": 86.2}, "ground_state": {"method": "r²SCAN", "program": "dft", "energy_above_hull_meV_per_atom": 16, "band_gap_eV": 4.98, "magnetic_order": "none"}, "notes_on_the_results": {"notes": ["With 2% less and more volume (steps of 0.02 in ln V), and the shape and atoms relaxed, the pressure changes by +1.81 and −1.64 GPa, which is a bulk modulus of 86.2 GPa. Each 1% of volume changes a by 0.31% and c by 0.39%.", "The r²SCAN gap changes by +85 meV when squeezed and by −85 meV when stretched, so dE/d ln V is −4.23 eV and dE/dP is 49.1 meV per GPa.", "The least direct gap changes by +83 meV when squeezed and by −86 meV when stretched, so its dE/d ln V is −4.23 eV and its dE/dP is 49.1 meV per GPa.", "A small strain leads to a lower energy, so the structure may be unstable, and these results are for it with its symmetry kept.", "The remaining notes are on the crystal's structure and ground state.", "The crystal lies 16 meV per atom above another structure of this formula, one from our own calculations in space group Cc."]}, "run_times": {"this_property": ["r²SCAN relaxation in a fixed cell, 5 runs (16 atoms, 6×6×6 k-mesh): from 8 s (1 step) to 17 s (4 steps) on 16 vCPUs (AMD EPYC), summing to 57 s.", "r²SCAN single point with band energies, 3 runs (16 atoms, bands at 40 k-points): from 16 s (45 k-points) to 17 s (4×4×4 k-mesh) on 4 vCPUs (AMD EPYC), summing to 50 s.", "Together these used 19 vCPU-minutes."]}}